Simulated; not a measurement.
{"formula": "NpICl3", "space_group": "P2_1/m", "property": "relaxed structure and formation energy", "method": {"name": "r²SCAN+rVV10", "program": "dft", "known_error": "On compounds of Pa to Cm in our tests, with or without rVV10, it missed over 50 measured formation enthalpies by 0.07 to 0.08 eV per atom and 147 volumes by 2.2% on average."}, "notes": ["A learned potential took the relaxation's first steps, and DFT finished it. No distortion of lower symmetry was looked for, except any that an order of spins or orbitals brings, so the crystal may be unstable against one.", "The values with spin–orbit coupling rest on a further run, with no atom moved and the spins started along c. All the others leave it out. With Pa to Cm we haven't tested the coupling's effect on the formation energy, which can differ much between functionals.", "The hull is built from a list of measured and predicted phases of these elements, in the same method. Most of those were relaxed by a learned potential and then loosely by DFT, which in a few left the potential's cell as it was.", "In our tests the cohesive energies of Th to Cm missed by up to 1 eV per atom.", "A label such as Cl1 counts that element's sites, in the structure's order.", "The formation energy is relative to α-Np, solid I₂ and Cl₂ molecules.", "Our list of phases has no other structure of this formula, so none was compared.", "A partly filled 5f shell has several states in r²SCAN, and a calculation can end in one that is up to 0.1 eV per atom above the lowest, with another gap and another ranking of the magnetic orders.", "The moments on neptunium are the spins alone, without the orbital moment, which opposes the spin and is usually as large or larger. The real moments on neptunium, and their order, may be quite different, or they may vanish.", "Neptunium has no stable isotope, so this crystal is radioactive.", "Its gap is called direct or indirect in the zone of the magnetic cell, which is twice as large as the crystal's primitive cell and folds its bands. r²SCAN puts the filled 5f levels of neptunium too high and the empty ones too low, so the real gap may be much wider than r²SCAN's, as it was by 1.5 to 2 eV in our tests of three dioxides.", "r²SCAN+rVV10 can choose the wrong magnetic order, or give one to a crystal that really has none."], "structure": {"cell": {"a": 6.187, "b": 8.281, "c": 6.504, "beta": 87.4}, "sites": [["Np", "2e", 0.0114, 0.25, 0.0059], ["I", "2e", 0.7162, 0.25, 0.6721], ["Cl", "2e", 0.2719, 0.25, 0.287], ["Cl", "4f", 0.2183, 0.503, 0.824]], "relaxed_in": "r²SCAN+rVV10", "before_relaxation": {"source": "a calculated one from the Alexandria database", "space_group": "P2_1/m", "cell": {"a": 6.824, "b": 8.242, "c": 7.223, "beta": 93.38}, "sites": [["Np", "2e", 0.003, 0.25, 0.0006], ["I", "2e", 0.7224, 0.25, 0.6818], ["Cl", "2e", 0.2447, 0.25, 0.2721], ["Cl", "4f", 0.1938, 0.5014, 0.8513]]}}, "values": {"formation_energy_eV_per_atom": -1.875, "energy_above_hull_meV_per_atom": 151, "cohesive_energy_eV_per_atom": 3.94, "band_gap_eV": 0.99, "gap_is_direct": false, "least_direct_gap_eV": 1.03, "density_g_per_cm3": 4.69, "volume_Å3_per_atom": 33.29, "magnetic_order": "antiferromagnetic", "kind_of_order_is_decided_in_this_method": true, "net_moment_μB_per_formula_unit": 0.0, "formation_energy_with_spin_orbit_eV_per_atom": -1.866, "band_gap_with_spin_orbit_eV": 0.91, "dimensions_of_bonding": 1, "is_polar": false, "nearest_neighbours_Å": {"Np–Cl": 2.49, "Np–I": 2.9}, "neighbours": {"Np": "5 Cl (1 at 2.49 and 4 at 2.70 Å) and 1 I at 2.90 Å [NpCl₅I octahedron, angles 80 to 102°]", "I": "1 Np at 2.90 Å", "Cl1": "1 Np at 2.49 Å", "Cl2": "2 Np at 2.70 Å (100° apart)"}, "lowest_mixture_of_other_formulas": [{"formula": "NpCl3", "space_group": "P6_3/m", "share_of_atoms": 0.8, "formation_energy_eV_per_atom": -2.533, "structure_is_from": "the Materials Project"}, {"formula": "I2", "share_of_atoms": 0.2}], "energy_above_that_mixture_meV_per_atom": 151}, "notes_on_the_results": {"notes": ["The strongest bonds, judged by their lengths, form chains, and the shortest contact between those is Cl–Cl at 3.80 Å."]}, "run_times": {"relaxation_and_ground_state": ["The learned potential PET-OMat, first guess at the structure, which DFT may not use (10 atoms): 11 s on 4 vCPUs (AMD EPYC).", "r²SCAN+rVV10 single point, 2 runs (10 atoms): 91 s (60 k-points, light settings) and 8.2 min (36 k-points, spin-polarised) on 4 vCPUs (Intel Xeon).", "r²SCAN+rVV10 single point, 28 runs (spin-polarised): from 47 s (20 atoms, 36 k-points, light settings) to 6.4 min (20 atoms, 30 k-points, light settings) on 16 vCPUs, summing to 54 min.", "r²SCAN+rVV10 relaxation, 5 runs (spin-polarised): from 1.9 min (10 atoms, 60 k-points, 2 steps) to 9.0 min (10 atoms, 36 k-points, 20 steps) on 16 vCPUs, summing to 21 min.", "r²SCAN+rVV10 single point with band energies, 3 runs (20 atoms, 60 k-points, spin-polarised): from 2.8 min (bands at 43 k-points) to 4.0 min (bands at 90 k-points) on 16 vCPUs, summing to 10 min.", "r²SCAN+rVV10+SOC single point with band energies (20 atoms, 12 k-points, bands at 12 k-points): 25 min on 16 vCPUs (Intel Xeon).", "Together these used 30 vCPU-hours."]}}